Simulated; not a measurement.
{"formula": "Cs3TiF6", "space_group": "Immm", "property": "refractive index and optical absorption", "method": {"name": "r²SCAN+U by independent particles, moved to HSE06's gap, without excitons, local fields, phonons or spin–orbit coupling", "program": "dft", "known_error": "We have no test on magnets, and in our tests on 54 other crystals with direct gaps over 1.2 eV, it missed the refractive index measured below the gap by 3% on average."}, "notes": ["In a magnet one shift for all transitions is crude, and those within an ion's own shell, which colour many such crystals, are missing.", "The onsets share the error of HSE06's gap. In our tests on 44 magnetic insulators of 3d metals, HSE06 missed the measured gap, mostly an edge of absorption, by 0.7 eV on average, and was usually too wide.", "Coordinates of k are in the reciprocal axes of the conventional cell.", "The remaining notes are on the crystal's structure and ground state.", "In our tests on five chlorides and bromides, the gap in r²SCAN with a U was up to 1.5 eV too narrow. We have tested no fluoride, whose gap may be several eV too narrow.", "r²SCAN+U can choose the wrong magnetic order, or give one to a crystal that really has none.", "A U can give moments to a compound with one d electron that really has none, as it does the metal SrVO₃, and VO₂, whose ions really pair.", "With a U, an order of the d orbitals can distort a crystal far more than it really does."], "caution": "The crystal's structure or ground state is in some doubt; see the notes after the results.", "values": {"refractive_index_at_long_wavelengths": 1.51, "electronic_permittivity": 2.27, "refractive_index_at_589_nm": 1.52, "birefringence_at_long_wavelengths": 0.004, "birefringence_at_589_nm": 0.004, "abbe_number": 71, "onset_of_direct_absorption_at_1_per_μm_eV": 5.67, "onset_above_band_gap_eV": 2.47, "onset_of_direct_absorption_at_10_per_μm_eV": 8.42, "direct_absorption_at_589_nm_per_μm": 0, "efficiency_of_an_ideal_solar_cell_0.5_μm_thick_by_direct_absorption_percent": 0.2}, "structure": {"cell": {"a": 6.588, "b": 6.89, "c": 9.606}, "sites": [["Cs", "2a", 0, 0, 0], ["Cs", "4j", 0.5, 0, 0.2564], ["Ti", "2c", 0.5, 0.5, 0], ["F", "4i", 0, 0, 0.2912], ["F", "8n", 0.2926, 0.2944, 0]], "relaxed_in": "r²SCAN+U (U = 1.4 eV on Ti)", "starting_structure": "a calculated one from the Materials Project"}, "ground_state": {"method": "r²SCAN+U", "program": "dft", "energy_above_hull_meV_per_atom": 0, "magnetic_order": "ferromagnetic", "kind_of_order_is_decided_in_this_method": false}, "notes_on_the_results": {"notes": ["Every transition is moved up by 1.26 eV, which makes the least direct gap 3.19 eV, as in HSE06. That is also its band gap.", "The transition across r²SCAN+U's least direct gap, at the zone-boundary point k = (0, 0, 1), is forbidden or nearly so: its Kane energy 2|p|²/m is under 0.01 eV. No transition at that point up to 3.0 eV higher has a mean Kane energy of 1 eV.", "Direct absorption that is under 1 per μm, but can still matter in a thick piece, begins at the least direct gap of 3.19 eV.", "Some polarisation reaches 1 per μm at 3.34 eV, and each has done so by 5.93 eV. But they don't all reach it at once until 8.12 eV. By axis, it is first reached at 5.92 eV along a, 5.68 eV along b and 3.34 eV along c.", "Up to 10 eV, the mean ε₂, smoothed by 0.1 eV, has peaks of 0.90 at 8.6 eV and 1.2 at 9.2 eV.", "Sunlight (AM1.5G) offers 1.1 mA/cm² above the band gap of 3.19 eV, of which a film 500 nm thick on a mirror, with no reflection at its front, absorbs 0.1. With only the radiative loss of a perfect absorber with that gap, a film's efficiency would be 0.2%.", "The remaining notes are on the crystal's structure and ground state.", "The crystal's relaxation began in space group Fm-3m with 10 atoms in the primitive cell, and didn't keep that symmetry.", "The magnetic order is undecided, since the lowest states are too close to rank with confidence."]}, "run_times": {"this_property": ["HSE06 single point with band energies (10 atoms, 45 k-points, bands at 5 k-points, spin-polarised): 40 s on 16 vCPUs (Intel Xeon).", "r²SCAN+U single point with independent-particle optics (10 atoms, 192 k-points, 88 bands, k·p interpolation between the k-points, spin-polarised): 96 s on 4 vCPUs (Intel Xeon).", "r²SCAN+U single point with independent-particle optics (10 atoms, 192 k-points, 1 k-point for the optics, 23 empty bands, spin-polarised): 70 s on 4 vCPUs (Intel Xeon).", "Together these used 22 vCPU-minutes."]}}